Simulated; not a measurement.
{"formula": "TiGeO4", "space_group": "Cmmm", "property": "point defect", "of": {"defect": "Al on Ti's site"}, "method": {"name": "r²SCAN supercell at one k-point, searched from several starting structures in PBEsol, relaxed in VASP, given its energies by single points in our DFT code, corrected for its size, and set against HSE06's band edges", "program": "VASP 6.6.1 for the supercells' structures, with our DFT code for their energies, our DFT code for the band edges and the permittivity, and pydefect 0.10.1 for the correction", "known_error": "Twenty-four acceptors' levels were 0.26 eV from measured ones on average, and mostly too deep, and localised holes were up to 0.8 eV too deep; formation energies were 0.5 eV off for Schottky and Frenkel pairs, nearly all in halides, and a like calculation of neutral oxygen vacancies was 0.8 eV off. All those tests but the oxygen vacancies' had VASP's energies for the supercells, and not our DFT code's. The cells weren't relaxed again in our DFT code, which would usually change the energies only slightly. A capture's relaxation and emission peak are more sensitive to that."}, "notes": ["Charges from +1 to −1 were calculated, in a supercell of 78 atoms whose images lie 9.5 Å apart. There, at one mean-value k-point, away from Γ, VASP relaxed nine defect structures with PBEsol, and then, with r²SCAN, the best at each charge that the defect held. A relaxation stops, often at its first step in the second functional, once it is predicted to gain under 4 meV more in the first or 8 meV in the second, and that gain is counted. One that runs out of steps may have up to 50 meV left. The size correction (after Kumagai and Oba) uses a static permittivity of 23 to 109 by axis.", "Only the nearest neighbours are listed, so longer bonds may be left out. In such a compound of Ti, HSE06's gap may be too wide as well as too narrow, and the levels' depths err with it. The edges' error also passes into the formation energies of charged states, and of those with a shallow or localised carrier.", "The remaining notes are on the crystal's structure and ground state.", "The gap in r²SCAN is typically 20 to 30% too narrow, by our tests."], "caution": "Some of these results are doubtful; see the notes after them.", "values": {"host_band_gap_eV": 2.9, "stable_charges": null, "transition_levels": [{"charges": "0/-1", "above_valence_band_eV": null, "below_conduction_band_eV": null}], "formation_energy_with_fermi_level_at_valence_band_top_eV": {"+1": null, "0": 1.67, "-1": 2.08}, "formation_energy_with_fermi_level_in_mid_gap_eV": 0.63, "growth_for_these_energies": {"favours_the_defect": "most", "chemical_potentials_from_elements_at_0_K_eV": {"Al": -6.67, "Ti": -7.78}, "in_equilibrium_with": ["the phases into which the crystal would decompose, in its place", "O₂ gas at 1000 K and 1 bar", "solid GeO₂ from the Materials Project", "solid TiO₂ from the Materials Project", "solid Al₂GeO₅ (structure by analogy)"]}, "unpaired_electrons": {"0": 1, "-1": 0}, "capture_of_a_carrier": {"charge_before": 0, "captures": "electron", "zero_phonon_line_eV": 2.49, "relaxation_energy_eV": 0.98, "mean_phonon_energy_meV": 66, "huang_rhys_factor": 15.0, "classical_barrier_to_nonradiative_capture_eV": 0.58, "emission_peak_if_radiative_eV": 1.51, "emission_width_at_300_K_eV": 0.65}}, "structure": {"cell": {"a": 6.384, "b": 6.42, "c": 2.894}, "sites": [["Ti", "2a", 0, 0, 0], ["Ge", "2c", 0.5, 0, 0.5], ["O", "4h", 0.2002, 0, 0.5], ["O", "4i", 0, 0.3098, 0]], "relaxed_in": "r²SCAN", "starting_structure": "a calculated one, made by putting other elements into a structure from the Materials Project or the Crystallography Open Database and relaxing it with the learned potential PET-OMat"}, "ground_state": {"method": "r²SCAN", "program": "our DFT code", "energy_above_hull_meV_per_atom": 15, "magnetic_order": "none"}, "notes_on_the_results": {"notes": ["Aligned by the mean electrostatic potential, HSE06's valence-band top lies 0.77 eV below r²SCAN's, and its conduction-band bottom 0.44 eV above r²SCAN's, whose gap is 1.68 eV with the supercell's settings. Unless it is said below, a deep level stays put while those edges move, so its depth changes by that edge's shift.", "The formation energies and levels are from single points in our DFT code with r²SCAN, at the same k-point, on the structures that VASP relaxed: the perfect cell's and the defect's at charges of +1 and −1, and also as the trapped hole distorts it. The elements' energies are our DFT code's too, as the chemical potentials are. The structures, the spins, the orbitals that decide which states count and the relaxation that follows a capture are VASP's. So are r²SCAN's own gap and band edges above.", "At the level (0/−1) the hole is localised on a single O (one with 1 Al and 2 Ge neighbours). Its energy is taken from the orbital that it empties, in the distorted cell with that orbital filled, since r²SCAN would spread it out, and moves with the valence-band top from r²SCAN to HSE06. It isn't known whether the defect can turn positive, since no starting structure put a second hole into the first one's distortion.", "At a charge of −1, it has 6 O at 1.90 to 1.95 Å, where Ti had 6 O at 1.93 to 1.99 Å. At a charge of 0 the defect has the localised hole. 72% of its orbital is on one O. The O's 2 bonds to Ge, of 1.89 Å, lengthen by 0.12 Å, and its bond to Al, of 1.95 Å, lengthens by 0.09 Å.", "These energies put the crystal 15 meV per atom above its competing phases of other formulas, which is within the functional's error, so it is taken as level with them, which narrows the chemical potentials' range or fixes them.", "At a charge of 0 the defect can capture an electron from the conduction-band bottom, which frees 2.49 eV. The atoms then move, by 1.6 amu^½ Å in mass-weighted distance, and give 0.98 eV to phonons, so the emission peaks at 1.51 eV. Of that relaxation, 0.33 eV is the correction for the cell's size, mostly for the ions' polarisation beyond it. The motion and its forces are only those within the cell. By the forces that set off that motion, the phonons' mean energy is 66 meV, and so the Huang–Rhys factor is 15. That makes the band 0.60 eV wide at half its height in the cold, and 0.65 eV at 300 K. The two states' parabolas cross 0.58 eV up, which is the classical barrier to capture without light. Any error in HSE06's gap passes into these energies. Stiff modes rule the phonons' mean energy, so the Huang–Rhys factor is a lower bound. In our tests in GaN, this method's emission peaks were 0.15 to 0.9 eV too low.", "O₂ is taken as no richer than at 1000 K and 1 bar, and all else is at 0 K. With the Fermi level less than 0.82 eV below the conduction-band bottom its energy is below zero, so it would form until it had pushed the Fermi level back.", "With two or more holes, this defect may have a lower structure than the search found, since two O atoms can then bond, and not every pair was tried. So the values that this is likeliest to change aren't given, and the others are for the structures that were found."]}, "run_times": {"this_property": ["Our DFT code, r²SCAN single point, 5 runs: from 5 s (6 atoms, 144 k-points) to 31 s (78 atoms, 1 k-point, charged cell) on 4 vCPUs (Intel Xeon), summing to 1.8 min.", "Our DFT code, HSE06 single point with band energies (6 atoms, 200 k-points, bands at 1 k-point): 20 s on 16 vCPUs (Intel Xeon).", "Our DFT code, r²SCAN single point with band energies, 2 runs (6 atoms, 432 k-points): 5 s (bands at 4 k-points) and 16 s (bands at 23 k-points) on 4 vCPUs.", "Our DFT code, r²SCAN DFPT Γ-point phonons, permittivity and Born charges with their ground state (6 atoms, 252 k-points, further k-points of its own for the field's response): 43 s on 4 vCPUs (Intel Xeon 6975P-C).", "Our DFT code, r²SCAN DFPT Γ-point phonons with their ground state (6 atoms, 1,000 k-points): 91 s on 4 vCPUs (Intel Xeon Platinum 8488C).", "pydefect, finite-size charge corrections, 16 runs: 2 to 5 s each on 4 vCPUs, summing to 46 s.", "Its runs, timed or not, include those on the perfect crystal, and any on an element, but not those behind its hull of competing phases."]}}